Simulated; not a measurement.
{"material": "R-3m Sb(0001) on I4₁md TaP(103)", "family": "joints between two conductors", "design": {"substrate": "TaP", "film": "Sb", "fit": 1}, "method": "One abrupt interface between two stoichiometric slabs in vacuum, at 0 K, with the film strained to the substrate. Indices are on the axes of each space group's standard setting. Each crystal was relaxed beforehand in r²SCAN+rVV10 in VASP. The learned potential PET-MAD ranked its faces and endings, and with D3 chose the arrangement, and but for magnetic metals and some other magnets set the film's thinning and inner displacements and each slab's far face, which DFT holds as they are. r²SCAN+rVV10 in our DFT code (PAW, 480 eV, dipole correction) relaxed up to 6 Å on each side of the interface, and the same atoms of each slab alone, for up to three pairs of endings. The values are those of the pair with the highest work of separation less the cost of its two cuts, which is the potential's less what the bare slabs gain in DFT.", "check_against_measurements": {"summary": "The works were compared with published values for 30 pairs. The 6 pairs of solid elements, whose values rest on estimated surface energies, were 0.27 J/m² off (root mean square), but the 24 of a metal on a carbide, nitride or boride, mostly measured as liquid drops and then raised by 28% (the median by which the solid metals' calculated surface energies exceed their liquids' measured surface tensions), were 1.3 J/m² too high on average, and their differences hardly beat predicting none (1.15 against 1.26 J/m²). The work functions of 41 faces, nearly all of elements, were 0.31 eV off, and 0.11 eV too low on average. Works between other compounds, and the distance, are unchecked. About a fifth of the library was added after this comparison: most of its magnets, ordered alloys and semimetals, every crystal of over 24 atoms, and those with Pr, Nd or a noble gas.", "properties": {"work of separation": {"bar": "missed, with an error in a change of 1.18 J/m², against a bar of 0.45 and 1.44 for predicting no change", "least_change_taken_as_resolved": "1.45 J/m²"}, "contact potential": {"bar": "missed, with an error in a change of 0.41 eV, against a bar of 0.30 and 0.82 for predicting no change", "least_change_taken_as_resolved": "0.45 eV"}}}, "warnings": ["Nothing tests how far the two crystals would react in time, or whether this interface could be grown. Other faces, endings or oxygen contents can give very different values."], "caution": "Some of these results are doubtful; see the notes after them.", "substrate": {"formula": "TaP", "space_group": "I4_1md", "lattice_lengths_A": [3.318, 3.318, 11.35], "face": "(103)", "cells_in_the_ending": 1, "outer_planes_before_relaxing": "P, TaP at 0.6 Å, Ta at 1.2 Å, P at 2.5 Å", "on_the_relaxed_bare_face": "each element's outermost atom lies at a depth of 0.0 Å for P and 0.8 Å for Ta", "bare_work_function_eV": 4.96}, "film": {"formula": "Sb", "space_group": "R-3m", "lattice_lengths_A": [4.33, 4.33, 11.337], "face": "(0001)", "cells_in_the_ending": 1, "outer_planes_before_relaxing": "Sb, Sb at 1.5 Å", "note": "The lattice lengths are the unstrained crystal's, and the bare levels the strained film's.", "bare_work_function_eV": 4.19}, "fit": "8 cells of Sb(0001) on 5 of TaP(103), with [5-4-10] along [3-5-1], in 125.2 Å² and 164 atoms; the film is strained by +0.7% and −4.2% in the plane and +2.4% along its normal", "values": {"work_of_separation_J_per_m2": 0.84, "shortest_distance_across_A": 2.67, "contact_potential_eV": -0.77}, "standard_errors": {}, "definitions": {"work_of_separation_J_per_m2": "The energy to part the interface into two relaxed slabs, with the film still strained.", "shortest_distance_across_A": "The shortest distance between an atom of the substrate and one of the film.", "contact_potential_eV": "The film's work function less the substrate's, on the bare faces that join."}, "search": ["the learned potential PET-MAD, with D3's dispersion, relaxed 32 placings, and has a work of separation of 0.99 J/m² for this one", "TaP ends, before relaxing and in one cell of its face, in P, TaP at 0.6 Å, Ta at 1.2 Å, P at 2.5 Å", "Sb ends, before relaxing and in one cell of its face, in Sb, Sb at 1.5 Å"], "other_endings": [], "bonding": "shortest distance across 2.67 Å (Sb–P, the film's atom first); contacts within 1.17 times their covalent radii and 0.7 Å of both atoms' shortest: Sb–P 3.2 per nm² at 2.67–2.85 Å, Sb–Ta 5.6 per nm² at 2.84–3.16 Å", "structure": {"cell_A": [[-8.294, -7.548, 0.0], [8.294, -7.548, 0.0], [0.0, 0.0, 40.32]], "symbols": "Ta Ta P P Ta Ta P P Ta Ta P P Ta Ta P P Ta Ta P P Ta Ta P P Ta Ta P P Ta Ta P P Ta Ta P P Ta Ta P P Ta Ta P P Ta Ta P P Ta Ta P P Ta Ta P P Ta Ta P P Ta Ta P P Ta Ta P P Ta Ta P P Ta Ta P P Ta Ta P P Ta Ta P P Ta Ta P P Ta Ta P P Ta Ta P P Ta Ta P P Sb Sb Sb Sb Sb Sb Sb Sb Sb Sb Sb Sb Sb Sb Sb Sb Sb Sb Sb Sb Sb Sb Sb Sb Sb Sb Sb Sb Sb Sb Sb Sb Sb Sb Sb Sb Sb Sb Sb Sb Sb Sb Sb Sb Sb Sb Sb Sb Sb Sb Sb Sb Sb Sb Sb Sb Sb Sb Sb Sb Sb Sb Sb Sb", "substrate_atoms": 100, "positions_from_the_learned_potential_A": [[-3.32, -5.32, 7.32], [4.98, -9.52, 7.68], [-4.98, -7.17, 7.13], [3.32, -11.25, 8.08], [-3.32, -7.4, 9.25], [-3.32, -4.2, 9.99], [4.98, -9.19, 10.04], [-4.98, -6.03, 10.62], [3.32, -9.63, 11.87], [-3.32, -6.4, 12.49], [-3.32, -3.88, 12.5], [4.97, -8.2, 13.12], [3.31, -11.83, 14.37], [3.31, -8.59, 14.99], [-3.32, -6.08, 14.98], [4.97, -10.39, 15.59], [-4.97, -6.5, 16.89], [3.3, -10.77, 17.41], [3.3, -8.25, 17.51], [-3.3, -4.97, 18.02], [-0.0, -5.32, 7.32], [-0.0, -1.98, 7.68], [-1.66, -7.17, 7.13], [-1.66, -3.71, 8.08], [0.0, -7.4, 9.25], [0.0, -4.2, 9.99], [-0.0, -1.64, 10.04], [-1.66, -6.03, 10.62], [-1.66, -2.08, 11.87], [0.0, -6.4, 12.49], [0.0, -3.88, 12.5], [-0.0, -0.65, 13.12], [-1.66, -4.28, 14.35], [6.63, -8.59, 14.99], [-0.01, -6.08, 14.97], [-0.0, -2.83, 15.6], [-1.66, -6.47, 16.84], [-1.7, -3.2, 17.4], [6.59, -8.27, 17.49], [0.01, -4.92, 17.97], [3.32, -5.32, 7.32], [-4.98, -9.52, 7.68], [1.66, -7.17, 7.13], [1.66, -3.71, 8.08], [3.32, -7.4, 9.25], [3.32, -4.2, 9.99], [-4.98, -9.19, 10.04], [1.66, -6.03, 10.62], [1.66, -2.08, 11.87], [3.32, -6.4, 12.49], [3.32, -3.88, 12.5], [-4.98, -8.19, 13.12], [1.66, -4.28, 14.35], [-6.64, -8.59, 15.0], [3.32, -6.08, 14.97], [-4.97, -10.38, 15.6], [1.66, -6.46, 16.8], [1.66, -3.19, 17.42], [-6.64, -8.28, 17.5], [3.3, -4.92, 17.97], [1.66, -12.87, 7.32], [1.66, -9.52, 7.68], [0.0, -14.72, 7.13], [-0.0, -11.25, 8.08], [-6.63, -7.4, 9.25], [1.66, -11.75, 9.99], [1.66, -9.19, 10.04], [-0.0, -13.58, 10.62], [0.0, -9.63, 11.87], [-6.64, -6.4, 12.49], [1.66, -11.43, 12.5], [1.66, -8.2, 13.12], [0.0, -11.83, 14.37], [0.01, -8.59, 14.99], [-6.64, -6.08, 15.0], [1.66, -10.4, 15.6], [-0.01, -14.05, 16.89], [0.02, -10.77, 17.41], [0.02, -8.25, 17.51], [1.66, -12.56, 18.06], [-1.66, -12.87, 7.32], [-1.66, -9.52, 7.68], [4.98, -7.17, 7.13], [-3.32, -11.25, 8.08], [6.64, -7.4, 9.25], [-1.66, -11.75, 9.99], [-1.66, -9.19, 10.04], [4.98, -6.03, 10.62], [-3.32, -9.63, 11.87], [6.64, -6.4, 12.49], [-1.66, -11.43, 12.5], [-1.66, -8.2, 13.12], [-3.31, -11.83, 14.35], [-3.31, -8.59, 14.99], [6.64, -6.08, 14.98], [-1.65, -10.39, 15.59], [4.97, -6.47, 16.84], [-3.28, -10.75, 17.4], [-3.28, -8.27, 17.49], [-1.68, -12.52, 18.02], [-4.57, -4.31, 33.19], [-2.5, -3.01, 31.65], [3.73, -9.23, 29.27], [5.8, -7.93, 27.74], [-2.49, -2.92, 25.43], [3.72, -9.17, 23.87], [3.66, -11.64, 21.56], [-2.44, -2.79, 20.13], [1.65, -8.08, 33.19], [3.72, -6.79, 31.65], [1.65, -5.45, 29.27], [3.73, -4.16, 27.74], [3.73, -6.7, 25.43], [1.65, -5.39, 23.89], [1.66, -7.82, 21.55], [3.84, -6.55, 20.09], [-0.42, -4.31, 33.19], [1.65, -3.01, 31.65], [-0.42, -1.68, 29.27], [-6.64, -7.93, 27.74], [1.65, -2.92, 25.43], [-0.43, -1.62, 23.88], [-0.45, -4.15, 21.77], [1.66, -2.88, 20.25], [5.8, -8.08, 33.19], [-0.42, -14.34, 31.65], [5.8, -5.45, 29.27], [-0.42, -11.71, 27.74], [-0.42, -14.25, 25.43], [5.85, -5.37, 23.87], [5.93, -7.87, 21.64], [-0.33, -14.12, 20.01], [3.72, -4.31, 33.19], [-2.5, -10.56, 31.65], [-4.57, -9.23, 29.27], [-2.49, -7.93, 27.74], [-2.49, -10.47, 25.43], [-4.56, -9.16, 23.88], [3.76, -4.15, 21.77], [-2.54, -10.33, 20.13], [-6.64, -8.08, 33.19], [-4.57, -6.79, 31.65], [1.65, -13.0, 29.27], [-4.57, -4.16, 27.74], [-4.57, -6.7, 25.43], [1.65, -12.94, 23.88], [-6.64, -7.92, 21.67], [-4.65, -6.57, 20.01], [-0.42, -11.86, 33.19], [1.65, -10.56, 31.65], [-0.42, -9.23, 29.27], [1.65, -7.93, 27.74], [1.65, -10.47, 25.43], [-0.42, -9.17, 23.87], [-0.34, -11.64, 21.56], [1.66, -10.18, 19.82], [-2.5, -8.08, 33.19], [-0.42, -6.79, 31.65], [-2.49, -5.45, 29.27], [-0.42, -4.16, 27.74], [-0.42, -6.7, 25.43], [-2.54, -5.37, 23.87], [-2.61, -7.87, 21.64], [-0.52, -6.55, 20.09]], "relaxed_positions_A": [[-3.32, -5.32, 7.32], [4.98, -9.52, 7.68], [-4.98, -7.17, 7.13], [3.32, -11.25, 8.08], [-3.32, -7.4, 9.25], [-3.32, -4.2, 9.99], [4.98, -9.19, 10.04], [-4.98, -6.03, 10.62], [3.32, -9.63, 11.87], [-3.32, -6.4, 12.49], [-3.32, -3.88, 12.5], [4.97, -8.19, 13.12], [3.31, -11.81, 14.37], [3.31, -8.57, 15.01], [-3.33, -6.07, 14.99], [4.96, -10.38, 15.6], [-4.98, -6.51, 16.88], [3.3, -10.78, 17.45], [3.33, -8.24, 17.55], [-3.33, -4.98, 18.05], [-0.0, -5.32, 7.32], [-0.0, -1.98, 7.68], [-1.66, -7.17, 7.13], [-1.66, -3.71, 8.08], [0.0, -7.4, 9.25], [0.0, -4.2, 9.99], [-0.0, -1.64, 10.04], [-1.66, -6.03, 10.62], [-1.66, -2.08, 11.87], [0.0, -6.4, 12.49], [0.0, -3.88, 12.5], [-0.0, -0.65, 13.12], [-1.67, -4.26, 14.37], [6.63, -8.58, 15.0], [-0.0, -6.07, 14.98], [-0.01, -2.84, 15.61], [-1.68, -6.48, 16.84], [-1.71, -3.23, 17.43], [6.62, -8.27, 17.51], [-0.01, -4.91, 17.97], [3.32, -5.32, 7.32], [-4.98, -9.52, 7.68], [1.66, -7.17, 7.13], [1.66, -3.71, 8.08], [3.32, -7.4, 9.25], [3.32, -4.2, 9.99], [-4.98, -9.19, 10.04], [1.66, -6.03, 10.62], [1.66, -2.08, 11.87], [3.32, -6.4, 12.49], [3.32, -3.88, 12.5], [-4.98, -8.2, 13.12], [1.66, -4.26, 14.36], [-6.64, -8.58, 15.0], [3.32, -6.07, 14.98], [-4.97, -10.38, 15.61], [1.66, -6.48, 16.83], [1.66, -3.21, 17.45], [-6.64, -8.28, 17.51], [3.33, -4.91, 17.97], [1.66, -12.87, 7.32], [1.66, -9.52, 7.68], [0.0, -14.72, 7.13], [-0.0, -11.25, 8.08], [-6.63, -7.4, 9.25], [1.66, -11.75, 9.99], [1.66, -9.19, 10.04], [-0.0, -13.58, 10.62], [0.0, -9.63, 11.87], [-6.64, -6.4, 12.49], [1.66, -11.43, 12.5], [1.66, -8.2, 13.12], [0.01, -11.81, 14.37], [0.01, -8.57, 15.01], [-6.64, -6.08, 15.0], [1.66, -10.38, 15.62], [0.01, -14.06, 16.88], [0.02, -10.78, 17.45], [-0.02, -8.24, 17.55], [1.66, -12.57, 18.11], [-1.66, -12.87, 7.32], [-1.66, -9.52, 7.68], [4.98, -7.17, 7.13], [-3.32, -11.25, 8.08], [6.64, -7.4, 9.25], [-1.66, -11.75, 9.99], [-1.66, -9.19, 10.04], [4.98, -6.03, 10.62], [-3.32, -9.63, 11.87], [6.64, -6.4, 12.49], [-1.66, -11.43, 12.5], [-1.66, -8.19, 13.12], [-3.31, -11.81, 14.37], [-3.31, -8.58, 15.0], [6.65, -6.07, 14.99], [-1.64, -10.38, 15.6], [5.0, -6.48, 16.84], [-3.27, -10.78, 17.43], [-3.3, -8.27, 17.51], [-1.64, -12.53, 18.05], [-4.57, -4.32, 33.28], [-2.49, -3.02, 31.74], [3.73, -9.24, 29.36], [5.8, -7.94, 27.84], [-2.49, -2.93, 25.52], [3.73, -9.18, 23.95], [3.67, -11.6, 21.53], [-2.42, -2.76, 20.14], [1.65, -8.09, 33.28], [3.73, -6.8, 31.74], [1.66, -5.46, 29.36], [3.73, -4.17, 27.84], [3.73, -6.71, 25.52], [1.66, -5.39, 23.97], [1.66, -7.75, 21.47], [3.85, -6.49, 20.06], [-0.42, -4.32, 33.28], [1.65, -3.02, 31.74], [-0.42, -1.69, 29.36], [-6.64, -7.94, 27.84], [1.66, -2.93, 25.52], [-0.42, -1.63, 23.93], [-0.46, -4.15, 21.83], [1.66, -2.89, 20.31], [5.8, -8.09, 33.28], [-0.42, -14.34, 31.74], [5.8, -5.46, 29.36], [-0.42, -11.71, 27.84], [-0.42, -14.26, 25.52], [5.84, -5.39, 23.96], [5.93, -7.85, 21.65], [-0.33, -14.11, 20.03], [3.73, -4.32, 33.28], [-2.49, -10.57, 31.74], [-4.56, -9.24, 29.36], [-2.49, -7.94, 27.84], [-2.49, -10.48, 25.52], [-4.56, -9.17, 23.93], [3.77, -4.15, 21.83], [-2.56, -10.3, 20.15], [-6.64, -8.09, 33.28], [-4.57, -6.8, 31.74], [1.66, -13.01, 29.36], [-4.56, -4.17, 27.84], [-4.56, -6.71, 25.52], [1.66, -12.96, 23.99], [-6.64, -7.93, 21.7], [-4.65, -6.56, 20.03], [-0.42, -11.87, 33.28], [1.65, -10.57, 31.74], [-0.42, -9.24, 29.36], [1.66, -7.94, 27.84], [1.66, -10.48, 25.52], [-0.42, -9.18, 23.95], [-0.36, -11.6, 21.53], [1.66, -10.15, 19.85], [-2.49, -8.09, 33.28], [-0.42, -6.8, 31.74], [-2.49, -5.46, 29.36], [-0.42, -4.17, 27.84], [-0.42, -6.71, 25.52], [-2.52, -5.39, 23.96], [-2.62, -7.85, 21.65], [-0.53, -6.49, 20.06]], "largest_force_eV_per_A": 0.018}, "notes_on_the_results": {"warnings": ["TaP has few states at its Fermi level, which its faces, strain or doping can therefore move, and it's calculated without spin–orbit coupling.", "Sb has few states at its Fermi level, which its faces, strain or doping can therefore move, and it's calculated without spin–orbit coupling."]}, "run_times": ["structure search with the learned potential PET-MAD and D3 (164 atoms): 191 s on 16 vCPUs (AMD EPYC).", "r²SCAN+rVV10 relaxation of a slab in our DFT code, 3 runs (64 to 164 atoms): 57 to 579 s each on 16 vCPUs (AMD EPYC, Intel Xeon).", "r²SCAN+rVV10 single point of a slab in our DFT code, 2 runs (100 to 164 atoms): 68 to 947 s each on 60 vCPUs (AMD EPYC, Intel Xeon).", "r²SCAN+rVV10 single point of a slab in our DFT code (64 atoms): 254 s on 16 vCPUs (Intel Xeon)."]}